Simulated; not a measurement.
{"formula": "CsErS2", "space_group": "R-3m", "property": "Bader charges", "method": {"name": "r²SCAN+rVV10, with Bader's analysis of the density", "program": "our DFT code", "known_error": "In our tests on ten compounds of lanthanides with 4f in the core, our DFT code's charge on the lanthanide was 0.03 to 0.08 e higher than VASP's, and no other element's differed by more."}, "notes": ["A Bader charge is not an oxidation state: in a salt it's usually smaller, and in an alloy it also counts how the atoms share the space.", "Our own script averages the atoms' charges, and gives any maximum of the density on a bond between two like atoms of a non-metal or metalloid to those atoms.", "The remaining notes are on the crystal's structure and ground state.", "Er is calculated as trivalent, with its 4f electrons held in the core, so their moment and levels are left out. Its PAW file is pslibrary's, regenerated with an added f projector that was set by agreement with VASP.", "The gap in r²SCAN+rVV10 is usually too narrow, but the 4f levels that are left out, above all Pr's and Tb's, can really lie inside a wide gap, and make the real one narrower still."], "values": {"mean_charges_e": {"Cs": 0.78, "Er": 1.98, "S": -1.38}, "mean_basin_volumes_Å3": {"Cs": 34.3, "Er": 15.0, "S": 31.2}}, "structure": {"cell": {"a": 4.014, "c": 24.019}, "sites": [["Cs", "3a", 0, 0, 0], ["Er", "3b", 0, 0, 0.5], ["S", "6c", 0, 0, 0.2272]], "relaxed_in": "r²SCAN+rVV10", "starting_structure": "a calculated one from the Materials Project"}, "ground_state": {"method": "r²SCAN+rVV10", "program": "our DFT code", "energy_above_hull_meV_per_atom": 0, "magnetic_order_without_4f_moments": "none"}, "run_times": {"this_property": ["Our DFT code, r²SCAN+rVV10 single point with Bader charges (4 atoms, 392 k-points): 11 s on 4 vCPUs (AMD EPYC)."]}}